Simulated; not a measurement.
{"formula": "SrTiO3", "space_group": "Pm-3m", "property": "a dopant's or impurity's charge states, levels and formation energy", "of": {"defect": "Na on Ti's site"}, "series": ["Guests on Ti's site in SrTiO3 (Pm-3m)", "Na on Ti's site in different crystals"], "results": {"r²SCAN": {"method": {"name": "r²SCAN supercell at one k-point, searched from several starting structures in PBEsol, corrected for its size, and set against HSE06's band edges, with the energies of the states that are stable or nearly so from a larger supercell of 130 atoms", "program": "VASP 6.6.1 for the supercells and the alignment of the band edges, and our DFT code for the host's permittivities, gap in HSE06 and competing phases, with our own scripts for the search, the relaxations and the size correction", "known_error": "As it's run here, against 16 measured levels of s and p elements on a site (12 in Si or Ge), this method was 0.09 eV off on average, or 7% of the gap (34% at worst), where guessing mid-gap is 31% off. That passed our mark. It gave no value for 2 more. The tests of the method as it's run here weren't blind: the calculation, and our rules for which values count, were refined after results on those cases had been seen, though nothing was fitted to them. Formation energies were checked only for 8 interstitial 3d metals in Si, and were 0.43 eV (16%) from measured ones on average, and mostly too low.", "formation_energies": "They are VASP's, all raised by 0.03 eV, which is our DFT code's difference from it on single points at a charge of −3, each with its own elements. That is because VASP's PAW files here are lighter."}, "values": {"host_band_gap_in_HSE06_eV": 3.33, "stable_charges": [1, -3], "further_charges_may_be_stable": true, "transition_levels": [{"charges": "+1/-3", "above_valence_band_eV": 0.8, "below_conduction_band_eV": 2.54}], "formation_energy_with_fermi_level_at_valence_band_top_eV": {"+1": 3.06, "-1": 4.76, "-3": 6.24}, "formation_energy_with_fermi_level_in_mid_gap_eV": 1.25, "growth_for_these_energies": {"favours_the_defect": "most", "chemical_potentials_from_elements_at_0_K_eV": {"Na": -1.91, "Ti": -8.87}, "in_equilibrium_with": ["O₂ gas at 1000 K and 1 bar", "solid Na₂TiO₃ from Alexandria", "solid Sr₄Ti₃O₁₀ from the Materials Project"]}}, "bader_charges": {"method": "Bader's partition of r²SCAN's density in our DFT code, on VASP's structures and spins, in units of e. They are usually much smaller than formal charges.", "by_the_cell's_charge": {"+1": {"guest": 0.87, "atom_that_it_replaces": 2.34, "nearest_neighbours": [{"element": "O", "count": 5, "mean_charge": -1.18, "in_the_perfect_crystal": -1.32}]}, "−3": {"guest": 0.85, "atom_that_it_replaces": 2.34, "nearest_neighbours": [{"element": "O", "count": 6, "mean_charge": -1.3, "in_the_perfect_crystal": -1.32}]}}}, "second_code": {"method": "Our DFT code repeated the stable states in r²SCAN as single points on VASP's structures and spins, with its own PAW files and its own energies of the elements. It then searched each for a lower electronic state, with the spin free and the atoms held. The structures, the band edges, any change in a larger supercell and any hydrogen-like estimate are taken from the first calculation, so those aren't checked.", "formation_energy_from_the_elements_in_mid_gap": {"VASP_eV": 8.18, "dft_eV": 8.21, "difference_as_percent": 0.4}, "search_by_charge": {"+1": "It found no state more than 0.05 eV lower.", "−3": "It found no state more than 0.05 eV lower."}}}, "HSE06": {"method": {"name": "HSE06 supercell at one k-point, with the atoms relaxed from where r²SCAN left them after a search in PBEsol, and corrected for its size, with r²SCAN's changes of energy in a larger supercell of 130 atoms", "program": "Our DFT code, after the semilocal runs in VASP 6.6.1, with our own scripts for the search, the relaxations and the size correction", "known_error": "As it's run here, against 18 measured levels of s and p elements on a site (13 in Si or Ge), this method was 0.08 eV off on average, or 9% of the gap (36% at worst), and mostly too high, where guessing mid-gap is 32% off. That passed our mark. The tests of the method as it's run here weren't blind: the calculation, and our rules for which values count, were refined after results on those cases had been seen, though nothing was fitted to them."}, "values": {"host_band_gap_eV": 3.33, "stable_charges": [1, -3], "further_charges_may_be_stable": true, "transition_levels": [{"charges": "+1/-3", "above_valence_band_eV": 0.92, "below_conduction_band_eV": 2.41}]}}, "DD-RSH-CAM": {"method": {"name": "DD-RSH-CAM supercell at one k-point, with the atoms relaxed from where r²SCAN left them after a search in PBEsol, and corrected for its size, with r²SCAN's changes of energy in a larger supercell of 130 atoms", "program": "Our DFT code, after the semilocal runs in VASP 6.6.1, with our own scripts for the search, the relaxations and the size correction", "known_error": "As it's run here, against 16 measured levels of s and p elements on a site (13 in Si or Ge), this method was 0.10 eV off on average, or 10% of the gap (42% at worst), and mostly too high, where guessing mid-gap is 31% off. That passed our mark. It gave no value for 2 more. The tests of the method as it's run here weren't blind: the calculation, and our rules for which values count, were refined after results on those cases had been seen, though nothing was fitted to them."}, "values": {"host_band_gap_eV": 4.27, "stable_charges": [1, -3], "further_charges_may_be_stable": true, "transition_levels": [{"charges": "+1/-3", "above_valence_band_eV": 1.45, "below_conduction_band_eV": 2.81}]}}}, "formation_energy_from_the_elements_in_mid_gap": {"about": "The guest comes from its element at 0 K, and any atom that it replaces returns to its own, so no compound limits their chemical potentials. The Fermi level is in the middle of HSE06's gap, and each method has its own lowest charge there. The elements have r²SCAN's structures and magnetic orders in each method, but for weak moments and moves worth under 0.05 eV, and any change that r²SCAN found in a larger supercell is added in each. Unless it's noted otherwise, the r²SCAN and rev-vdW-DF2 values are VASP's, shifted by our DFT code's difference from it on single points in r²SCAN. The HSE06 value comes from the same code and supercells as its levels, with no dispersion forces. The rev-vdW-DF2 value comes from single points in VASP on r²SCAN's structures and spins, at each charge within 0.5 eV of the lowest in r²SCAN. HSE06's and rev-vdW-DF2's formation energies haven't been checked against measurements. HSE06's value rests on elemental Ti, and a hybrid is poorly suited to a metal with partly filled d bands.", "r²SCAN": {"program": "VASP, shifted towards our DFT code", "charge": -3, "energy_eV": 8.21}, "HSE06": {"program": "our DFT code", "charge": -3, "energy_eV": 8.19, "by_charge_with_fermi_level_at_valence_band_top_eV": {"+1": 9.53, "−3": 13.19}}, "rev-vdW-DF2": {"program": "VASP, shifted towards our DFT code", "charge": -3, "energy_eV": 7.77}, "agreement": {"on_the_sign": "they agree", "spread_eV": 0.44, "spread_as_percent_of_the_mean_size": 5}}, "explaining_quantities": {"about": "These are for the first supercell, and the charges that came out stable, except those whose energy is only an estimate. Each functional relaxes from the last one's structure, and stops once it's predicted to gain under 8 meV more (16 in r²SCAN, after its first step), so distances may be a few hundredths of an Å off its own minimum, or still the last one's. One k-point can split bonds that should be equal, by as much as 6% for a soft centre in a narrow gap, and so a splitting of that size doesn't show a real distortion. A guest's move off its site may be false too. Orbitals are Kohn–Sham ones at the supercell's one k-point, which misses the band edges, and count from that functional's own valence-band top with no correction for the cell's charge, so they aren't transition levels. The nearest atoms needn't all be bonded.", "host_band_edges_on_r²SCAN's_structure_with_the_mean_potentials_aligned": {"r²SCAN": {"valence_band_top_eV": 0.0, "conduction_band_bottom_eV": 2.24}, "HSE06": {"valence_band_top_eV": -0.7, "conduction_band_bottom_eV": 2.63}}, "r²SCAN": {"moments_and_shares": "within VASP's atomic spheres", "nearest_atoms_of_the_replaced_atom_Å": {"O": [1.95, 1.95, 1.95, 1.95, 1.95, 1.95]}, "by_charge": {"+1": {"nearest_atoms_Å": {"O": [2.11, 2.19, 2.29, 2.32, 2.59]}, "guest_off_its_site_Å": 0.24, "largest_move_of_a_host_atom_Å": 1.26, "the_cell's_moment_μB": 0, "highest_filled_orbital": {"eV": -0.3, "percent_on_the_guest": 0}, "lowest_empty_orbital": {"eV": 2.78, "percent_on_the_guest": 0}}, "-3": {"nearest_atoms_Å": {"O": [2.12, 2.14, 2.14, 2.14, 2.14]}, "guest_off_its_site_Å": 0.0, "largest_move_of_a_host_atom_Å": 0.35, "the_cell's_moment_μB": 0, "highest_filled_orbital": {"eV": -0.37, "percent_on_the_guest": 0}, "lowest_empty_orbital": {"eV": 2.84, "percent_on_the_guest": 0}}}}, "HSE06": {"moments_and_shares": "Hirshfeld's and Voronoi's, in our DFT code", "nearest_atoms_of_the_replaced_atom_Å": {"O": [1.95, 1.95, 1.95, 1.95, 1.95, 1.95]}, "by_charge": {"+1": {"nearest_atoms_Å": {"O": [2.15, 2.2, 2.31, 2.36, 2.63]}, "guest_off_its_site_Å": 0.22, "largest_move_of_a_host_atom_Å": 1.27, "the_cell's_moment_μB": 0, "highest_filled_orbital": {"eV": -0.36, "percent_on_the_guest": 0}, "lowest_empty_orbital": {"eV": 4.02, "percent_on_the_guest": 0}}, "-3": {"nearest_atoms_Å": {"O": [2.14, 2.14, 2.15, 2.15]}, "guest_off_its_site_Å": 0.0, "largest_move_of_a_host_atom_Å": 0.34, "the_cell's_moment_μB": 0, "highest_filled_orbital": {"eV": -0.42, "percent_on_the_guest": 0}, "lowest_empty_orbital": {"eV": 4.01, "percent_on_the_guest": 0}}}}, "DD-RSH-CAM": {"moments_and_shares": "Hirshfeld's and Voronoi's, in our DFT code", "nearest_atoms_of_the_replaced_atom_Å": {"O": [1.95, 1.95, 1.95, 1.95, 1.95, 1.95]}, "by_charge": {"+1": {"nearest_atoms_Å": {"O": [2.15, 2.19, 2.28, 2.41, 2.69]}, "guest_off_its_site_Å": 0.18, "largest_move_of_a_host_atom_Å": 1.28, "the_cell's_moment_μB": 0, "highest_filled_orbital": {"eV": -0.36, "percent_on_the_guest": 0}, "lowest_empty_orbital": {"eV": 4.95, "percent_on_the_guest": 0}}, "-3": {"nearest_atoms_Å": {"O": [2.15, 2.15, 2.15, 2.16, 2.16, 2.16]}, "guest_off_its_site_Å": 0.0, "largest_move_of_a_host_atom_Å": 0.34, "the_cell's_moment_μB": 0, "highest_filled_orbital": {"eV": -0.4, "percent_on_the_guest": 0}, "lowest_empty_orbital": {"eV": 4.97, "percent_on_the_guest": 0}}}}}, "structure": {"host": {"relaxed_in": "r²SCAN", "relaxed_by": "our DFT code", "cell": {"a": 3.907}, "sites": [["Sr", "1a", 0, 0, 0], ["Ti", "1b", 0.5, 0.5, 0.5], ["O", "3c", 0, 0.5, 0.5]], "starting_structure": "a measured one from the Crystallography Open Database"}, "defect_in_r²SCAN": {"supercell_vectors_Å": [[3.907, 7.813, 3.907], [3.907, 3.907, -7.813], [-3.907, 7.813, -3.907]], "the_16_nearest_atoms_from_the_guest_by_charge_Å": {"+1": [["O", -0.34, 2.09, 0.05], ["O", 0.05, -2.12, -0.05], ["O", 0.02, 0.03, -2.19], ["O", -2.28, -0.14, -0.12], ["O", 0.8, -0.07, 2.18], ["O", 2.36, 1.08, -0.06], ["Sr", 1.72, -2.01, -2.12], ["Sr", -2.07, 1.88, -1.93], ["Sr", -2.2, 1.94, 1.71], ["Sr", 1.69, 2.0, -2.17], ["Sr", -2.07, -1.89, -1.96], ["Sr", 1.73, 2.19, 1.98], ["Sr", -2.16, -1.99, 1.78], ["Sr", 1.82, -2.23, 1.89], ["O", 1.64, -0.15, 3.43], ["Ti", 3.85, -0.2, -0.1]], "-3": [["O", -0.17, 2.11, 0.08], ["O", 0.12, -2.12, -0.12], ["O", 2.11, 0.11, -0.29], ["O", 0.24, -0.13, 2.12], ["O", -2.12, -0.12, 0.28], ["O", -0.27, 0.11, -2.12], ["Sr", -1.89, -1.92, -1.91], ["Sr", 1.91, -1.91, -1.92], ["Sr", -1.89, 1.92, 1.94], ["Sr", -1.93, 1.94, -1.88], ["Sr", 1.91, 1.92, 1.93], ["Sr", -1.89, -1.95, 1.95], ["Sr", 1.95, -1.94, 1.9], ["Sr", 1.92, 1.95, -1.93], ["Ti", 3.89, 0.0, 0.0], ["Ti", -3.89, 0.0, 0.03]]}}}, "notes": {"on all the methods": ["The perfect crystal gains by a distortion that a defect or a carrier set off in another calculation, so it is probably unstable at 0 K. These numbers count from the undistorted form, and a state whose cell has taken up that distortion comes out too low.", "Charges from +1 to −3 were calculated, in a supercell of 60 atoms whose images lie 9.6 Å apart. There, at one mean-value k-point, away from Γ, VASP relaxed 80 defect structures with PBEsol, and then, with r²SCAN, the best at each charge that the defect held. A relaxation stops, often at its first step in the second functional, once it is predicted to gain under 4 meV more in the first or 8 meV in the second (16 after its first step), and that gain is counted. One that runs out of steps may have up to 50 meV left. The size correction (after Kumagai and Oba) uses a static permittivity taken as over 200. In our DFT code's perturbation theory with r²SCAN a polar vibration is imaginary, at 91i cm⁻¹, so the crystal has no static permittivity of its own, and that vibration is taken as real and very soft. Of the structures in PBEsol, 40 began from random distortions, at charges of +1, 0, −1 and −3, and 36 of these came to no usable end. Where PBEsol left other forms near the best there, the lowest few were relaxed in r²SCAN too. Last, at +1 and −1, 18 in PBEsol began with two of the host's O atoms joined, which led to a lower state at a charge of +1 and −1. That stage, with its finds carried to nearby charges, lowered the first supercell's own state by 2.38 eV at +1 and 0.66 eV at −1.", "This Na has no valence electron left to give once the defect's charge is −3, so at +1 the further holes are on the host's atoms.", "Only the nearest neighbours are listed, so longer bonds may be left out.", "Every value leaves out spin–orbit coupling, which in r²SCAN narrows the host's gap by 0.02 eV (1%).", "The host was relaxed with its symmetry kept. On a coarser k-mesh that both codes took, VASP's gap with the supercell's PAW files differs from our DFT code's in HSE06 by −0.077 eV (−2.3%), and in DD-RSH-CAM by −0.089 eV (−2.1%). The conduction-band bottom is set by our DFT code's gap, so depths below it from VASP's cells would change by as much against VASP's own.", "DD-RSH-CAM's share of exact exchange comes from the electronic permittivity in r²SCAN, and wasn't made self-consistent. Fitted to the screening in the random-phase approximation on r²SCAN's bands, its inverse range is 1.43 Å⁻¹.", "The search can still miss a lower structure. In 91 settled defects of a random sample, twelve further random starting structures at each charge that they held lowered the least energy at some Fermi level by over 0.1 eV in 11, in r²SCAN's first supercell. The median of those falls was 0.4 eV (17% of the gap), and the largest 1.9 eV. Counting unstable charges too, 27 of 424 states fell by over 0.1 eV. This record's values include no such further random structures.", "To scale any error here, 0.1 eV is 3% of this crystal's gap in HSE06. The tests and other runs of ours that the methods' notes cite mostly used earlier builds of the programs."], "on r²SCAN": ["Aligned by the mean electrostatic potential, HSE06's valence-band top lies 0.70 eV below r²SCAN's, and its conduction-band bottom 0.39 eV above r²SCAN's, whose gap is 2.24 eV with the supercell's settings. Unless it is said below, a deep level stays put while those edges move, so its depth changes by that edge's shift.", "With r²SCAN, VASP also relaxed the states that are stable or nearly so in a larger supercell, of 130 atoms whose images lie 12.4 Å apart, and corrected them likewise. That changed their energies by −0.34 eV at +1, −0.11 eV at −1, 0.00 eV at −2 with the hole trapped and +0.10 eV at −3. The results include those changes, while the structures and the relaxation that follows a capture are the first cell's. Any other charge takes the change of the nearest one that was repeated without a trapped carrier. Counting from the valence-band top, the first cell alone gave (+1/−3) unsettled at 0.69 eV. A still larger cell might move the formation energy by up to as much again, either way.", "The level (+1/−3) is where those two charges cross, but the charge 0 may be stable between them, since its hole might trap itself in so polar a crystal, and no distortion that would trap it was calculated. The charge of +1 may not be stable at all, since the state at a charge of 0 may lie lower.", "At a charge of +1, it has 5 O at 2.11 to 2.32 Å, where Ti had 6 O at 1.95 Å (of which 1 O is now 2.59 Å away), and 2 O atoms have moved 1.1 to 1.3 Å off their sites, and two O have formed a bond of 1.50 Å.", "At a charge of −1 it or the atoms near it can rearrange, but the best such structure that was found misses being stable by 0.11 eV where it comes nearest: it has 6 O at 2.11 to 2.57 Å, where Ti had 6 O at 1.95 Å, and one O atom has moved 1.2 Å away from the defect's site, and two O have formed a bond of 1.51 Å.", "The following capture's numbers are only for information, and aren't settled, since one of its two states is never stable. At a charge of −2 the defect can capture an electron from the conduction-band bottom, which frees 2.87 eV. The atoms then move, by 2.9 amu^½ Å in mass-weighted distance, and give 1.32 eV to phonons, so the emission peaks at 1.55 eV. Of that relaxation, 0.33 eV is the correction for the cell's size, mostly for the ions' polarisation beyond it. The motion and its forces are only those within the cell. By the forces that set off that motion, the phonons' mean energy is 59 meV, and so the Huang–Rhys factor is 23. That makes the band 0.66 eV wide at half its height in the cold, and 0.73 eV at 300 K. The two states' parabolas cross 0.46 eV up, which is the classical barrier to capture without light. Any error in HSE06's gap passes into these energies. This capture is at the level (−2/−3), 0.46 eV above the valence-band top and 2.87 eV below the conduction-band bottom. That isn't among the levels above, since the state at a charge of −2 misses being stable by 0.34 eV where it comes nearest. In that state the hole traps itself. It is shared by two O, which close from 2.68 to 2.34 Å and hold 50% and 32% of its orbital.", "These further numbers aren't settled. A state at a charge of 0 isn't counted, since this method can't put a further, loosely held hole on the same footing as the trapped first one. If it is counted, then by r²SCAN's own states, at +1, 0, −1 and −3, without the trapped one, the metastable (0/−1) lies 0.34 eV above the valence-band top, and (+1/−3) lies 0.80 eV above the valence-band top.", "With the Fermi level at the valence-band top, the formation energy is 5.79 eV at a charge of −2. By these runs that charge is never stable.", "O₂ is taken as no richer than at 1000 K and 1 bar, and all else is at 0 K. With the Fermi level less than 1.25 eV below the conduction-band bottom its energy is below zero, so it would form until it had pushed the Fermi level back.", "In such a compound of Ti, HSE06's gap may be too wide as well as too narrow, and the levels' depths err with it. The edges' error also passes into the formation energies of charged states, and of those with a shallow or localised carrier.", "The chemical potentials rest on energies at 0 K in r²SCAN, by our DFT code, of the elements, the host and any competing phases, each relaxed within its symmetry and searched for lower magnetic states in small cells. Those phases were picked from lists of known and predicted crystals by earlier calculations and learned potentials' estimates, so one may have been missed. Unmeasured cells that seem to be only the host with a little of the guest weren't counted.", "The potentials depend on a compound of which our lists have no measured structure. If it isn't really so stable, the defect would usually cost less.", "Between the charges +1 and −3 this Na's Bader charge changes by only 0.02 e, so the carriers that make that difference probably lie mostly on the host's atoms."], "on HSE06": ["Our DFT code then relaxed the perfect cell and five of the defect's structures in HSE06, on the same lattice. The perfect cell's atoms hardly moved. The valence-band top is the perfect cell's highest level, moved by HSE06's step from its k-point to the true top, and the gap of 3.3 eV is HSE06's by our DFT code.", "At each structure's end our DFT code searched for a lower electronic state, with the net spin free. The atoms were held in that search, so it can miss a state that is lower only once they have moved. For the states that count it found none more than 0.03 eV lower.", "With r²SCAN, VASP also relaxed the states that are stable or nearly so in a larger supercell, of 130 atoms whose images lie 12.4 Å apart, and corrected them likewise. That changed their energies by −0.34 eV at +1, −0.11 eV at −1, 0.00 eV at −2 and +0.10 eV at −3. HSE06 wasn't run in that cell, and its energies at those charges are given the same changes. Any other charge takes the change of the nearest one that was repeated without a trapped carrier. Where its own hole is spread and not trapped, that state takes the change of the one without it.", "As the Fermi level rises through the gap, the defect's charge goes from +1 to −3. (+1/−3) lies 0.92 eV above the valence-band top and 2.41 eV below the conduction-band bottom. It takes more than one electron at once (negative U), and there the charge 0 lies 0.69 eV higher, −1 lies 0.09 eV higher and −2 lies 0.53 eV higher.", "Counting from the valence-band top, the study from r²SCAN's energies, in the same gap, has (+1/−3) unsettled at 0.80 eV.", "At a charge of −3, it has 6 O at 2.14 Å, where Ti had 6 O at 1.95 Å.", "At a charge of −1 it can rearrange, but the best such structure that was found misses being stable by 0.09 eV where it comes nearest: it has 6 O at 2.12 to 2.58 Å, where Ti had 6 O at 1.95 Å, and one O atom has moved 1.2 Å away from the defect's site, and two O have formed a bond of 1.46 Å.", "The defect's own relaxation in HSE06 gained 0.14 eV at +1, 0.14 eV at 0, 0.10 eV at −1, 0.09 eV at −2 and 0.06 eV at −3.", "In such a compound of Ti, HSE06's gap may be too wide as well as too narrow, and the levels' depths err with it."], "on DD-RSH-CAM": ["Our DFT code then relaxed the perfect cell and five of the defect's structures in DD-RSH-CAM, on the same lattice. The perfect cell's atoms hardly moved. The valence-band top is the perfect cell's highest level, moved by DD-RSH-CAM's step from its k-point to the true top, and the gap of 4.3 eV is DD-RSH-CAM's by our DFT code. DD-RSH-CAM's share of exact exchange falls from 100% at short range to 18% at long range, which is the inverse of the crystal's electronic permittivity, and is half way between at 0.3 Å. Where a band edge is made of d levels whose shell isn't full, DD-RSH-CAM's gap can be far too wide: by 1 to 3 eV in the monoxides from MnO to NiO (Liu et al., 2020, J. Phys.: Condens. Matter 32, 015502). In our tests it is 0.7 eV too wide in TiO₂, whose shell is empty, and in LiCoO₂, whose cobalt has no moment, it is 6.5 eV where HSE06 gives 4.2.", "At each structure's end our DFT code searched for a lower electronic state, with the net spin free. The atoms were held in that search, so it can miss a state that is lower only once they have moved. For the states that count it found none more than 0.03 eV lower.", "With r²SCAN, VASP also relaxed the states that are stable or nearly so in a larger supercell, of 130 atoms whose images lie 12.4 Å apart, and corrected them likewise. That changed their energies by −0.34 eV at +1, −0.11 eV at −1, 0.00 eV at −2 and +0.10 eV at −3. DD-RSH-CAM wasn't run in that cell, and its energies at those charges are given the same changes. Any other charge takes the change of the nearest one that was repeated without a trapped carrier. Where its own hole is spread and not trapped, that state takes the change of the one without it.", "As the Fermi level rises through the gap, the defect's charge goes from +1 to −3. (+1/−3) lies 1.45 eV above the valence-band top and 2.81 eV below the conduction-band bottom. It takes more than one electron at once (negative U), and there the charge 0 lies 0.61 eV higher, −1 lies 0.09 eV higher and −2 lies 0.46 eV higher.", "Counting from the valence-band top, the study from r²SCAN's energies, in HSE06's gap of 3.3 eV, has (+1/−3) unsettled at 0.80 eV.", "At a charge of −3, it has 6 O at 2.15 Å, where Ti had 6 O at 1.95 Å.", "The defect's own relaxation in DD-RSH-CAM gained 0.27 eV at +1, 0.28 eV at 0, 0.21 eV at −1, 0.14 eV at −2 and 0.13 eV at −3.", "The following capture's numbers are only for information, and aren't settled, since one of its two states isn't counted as stable. At a charge of −2 the defect can capture an electron from the conduction-band bottom, which frees 3.27 eV. The atoms then move, by 3.1 amu^½ Å in mass-weighted distance, and give 1.73 eV to phonons, so the emission peaks at 1.54 eV. Of that relaxation, 0.38 eV is the correction for the cell's size, mostly for the ions' polarisation beyond it. The motion and its forces are only those within the cell. By the forces that set off that motion, the phonons' mean energy is 61 meV, and so the Huang–Rhys factor is 29. That makes the band 0.76 eV wide at half its height in the cold, and 0.84 eV at 300 K. The two states' parabolas cross 0.34 eV up, which is the classical barrier to capture without light. Any error in DD-RSH-CAM's gap passes into these energies. This capture is at the level (−2/−3), 1.00 eV above the valence-band top and 3.27 eV below the conduction-band bottom. That isn't among the levels above, since the state at a charge of −2 misses being stable by 0.46 eV where it comes nearest. In that state, with one unpaired electron and 89% of the atoms' spin on two O, it has 6 O at 2.15 to 2.19 Å, where Ti had 6 O at 1.95 Å."]}, "run_times": ["HSE06 single point, with a search for lower states, in our DFT code (60 atoms): 207 s on 8 vCPUs (AMD EPYC).", "HSE06 relaxation, with a search for lower states, in our DFT code, 6 runs (60 atoms): 83 to 1,313 s each on 8 vCPUs (AMD EPYC, Intel Xeon).", "HSE06 band edges of the host in our DFT code (5 atoms): 6 s on 16 vCPUs (AMD EPYC).", "DD-RSH-CAM single point, with a search for lower states, in our DFT code, 2 runs (60 atoms): 226 to 386 s each on 8 vCPUs (AMD EPYC, Intel Xeon).", "DD-RSH-CAM relaxation, with a search for lower states, in our DFT code, 6 runs (60 atoms): 120 to 2,582 s each on 8 vCPUs (AMD EPYC, Intel Xeon).", "DD-RSH-CAM band edges of the host in our DFT code (5 atoms): 7 s on 16 vCPUs (AMD EPYC).", "HSE06 single point of a reference in our DFT code, 2 runs (1 to 2 atoms): 18 to 37 s each on 8 vCPUs (AMD EPYC).", "r²SCAN single point, with a search for lower states, in our DFT code, 3 runs (60 atoms): 43 to 58 s each on 8 vCPUs (AMD EPYC, Intel Xeon).", "r²SCAN single point of a reference in our DFT code, 2 runs (1 to 2 atoms): 4 to 6 s each on 8 vCPUs (AMD EPYC)."]}